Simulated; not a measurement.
{"material": "amorphous Sb₅₅Te₃₅Se₁₀", "family": "selector and phase-change alloys", "design": {"base": "Sb", "second": "Te", "second_percent": 35, "third": "Se", "third_percent": 10, "fourth": null, "fourth_percent": 0}, "nominal_atomic_percent": {"Sb": 55.0, "Se": 10.0, "Te": 35.0}, "method": "One cell of this glass, which learned potentials quenched from the melt and DFT then relaxed. One cell's values scatter about the glass's. The melts were cooled under a load, which was chosen to bring six trial glasses near their measured densities. So fast a quench leaves more disorder than a real glass has, and the composition may really crystallise or unmix. VASP then calculated the cells in r²SCAN+rVV10 at one k-point, without spin. A cell counts as relaxed if no force is over 0.15 eV/Å. A learned potential proposes how the ions follow a strain or a field, and directions in which it slides are pinned. That can leave one cell's modulus a fifth too high. The moduli are Voigt's averages, an upper bound. Neighbours are counted within 0.4 Å of the sum of their covalent radii but not across four-membered rings, and their means are over the atoms. The mean bond length averages each kind of bond's median. The formation energy is from the elements' crystals and molecules, whose runs had their own cutoff and k-meshes, with no correction. The electrons' responses are plain r²SCAN's. The spectrum is of independent electrons on a finer mesh, with the empty bands raised by HSE06's shift. Tauc's line is fitted where α is 100,000 to 400,000 per cm. The index is at 1550 nm, from that spectrum alone. The index leaves out the defects' absorption, below the Tauc gap or under 0.25 eV in r²SCAN. A nearly gapless cell's index can be a fifth from the others'.", "check_against_measurements": {"summary": "Against measurements on chalcogenide films and glasses, this method's mean error, and its root-mean-square error in a change, were: density 3% low and 4% (32 cases, and 1 with no value); Young's modulus 14% low and 20% (32 cases); index 7% high and 11% (18 cases); dielectric constant κ 4% high and 24% (8 cases, and 2 with no value); Tauc gap 22% low and 29% (27 cases). Over amorphous materials of all sorts, they were 1% high and 2% for 50 bond lengths, and 1% high and 13% for 53 coordination numbers. Between like materials the Tauc gap did no better than predicting no change. There were too few cases to judge dielectric constant κ. No formation energy or thermal conductivity was compared.", "properties": {"density": {"bar": "met", "least_change_taken_as_resolved": "10%"}, "Young's modulus": {"bar": "missed, with an error in a change of 20%, against a bar of 13% and 44% for predicting no change", "least_change_taken_as_resolved": "22%"}, "refractive index": {"bar": "missed, with an error in a change of 11%, against a bar of 3.5% and 22% for predicting no change", "least_change_taken_as_resolved": "13%"}, "mean bond length": {"bar": "missed, with an error in a change of 2.7% among films, against a bar of 2% and 22% for predicting no change", "least_change_taken_as_resolved": "4%"}, "mean coordination number": {"bar": "missed, with an error in a change of 13% (15% among films), against a bar of 10% and 69% for predicting no change", "least_change_taken_as_resolved": "17%"}}, "failed": {"Tauc gap, between like materials": "an error in a change of 29%, against a bar of 9% and 24% for predicting no change"}}, "atoms_in_the_cell": {"Sb": 54, "Se": 10, "Te": 34}, "density_g_per_cm3": 5.876, "youngs_modulus_gpa": 26.294, "mean_coordination": 2.694, "mean_bond_length_angstrom": 2.863, "formation_energy_ev_per_atom": 0.008, "bulk_modulus_gpa": 19.007, "shear_modulus_gpa": 10.357, "failures": [], "structure_from_the_learned_potential": {"cubic_cell_side_angstrom": 14.806, "positions_angstrom": {"Sb": [[12.406, 13.545, 5.023], [9.597, 11.869, 0.927], [1.875, 1.817, 10.42], [14.376, 12.147, 13.928], [6.736, 9.204, 10.971], [1.023, 7.11, 5.146], [12.009, 13.024, 8.413], [3.028, 5.479, 3.564], [2.649, 13.818, 5.488], [14.015, 13.701, 2.613], [10.448, 14.292, 14.296], [4.918, 13.182, 7.163], [12.925, 9.179, 11.57], [2.331, 1.47, 14.489], [3.51, 8.295, 0.392], [3.855, 12.334, 3.284], [7.527, 2.704, 5.958], [12.925, 14.053, 10.943], [10.995, 0.956, 8.034], [2.742, 9.144, 12.422], [6.667, 1.12, 9.591], [6.147, 6.237, 0.437], [11.561, 3.093, 11.377], [7.751, 11.564, 7.639], [1.694, 4.586, 8.153], [7.875, 13.775, 3.949], [4.927, 11.485, 11.661], [1.094, 11.707, 6.733], [1.267, 9.713, 1.498], [8.412, 8.834, 4.689], [9.67, 6.909, 12.675], [1.108, 5.396, 12.399], [10.076, 10.123, 6.668], [3.885, 11.033, 8.953], [8.208, 1.022, 0.402], [1.773, 5.648, 0.987], [12.951, 4.873, 3.023], [1.804, 8.602, 9.685], [8.475, 6.734, 10.028], [10.57, 8.441, 9.024], [12.045, 6.25, 7.904], [4.575, 2.72, 2.506], [6.204, 5.049, 4.926], [12.633, 7.731, 0.293], [11.024, 7.792, 4.039], [14.65, 3.448, 1.137], [7.637, 8.729, 1.015], [3.494, 0.181, 12.168], [2.477, 9.82, 4.108], [14.438, 10.513, 9.466], [8.112, 6.577, 6.446], [7.618, 4.912, 13.108], [0.815, 2.014, 5.674], [12.465, 0.848, 1.041]], "Se": [[14.208, 0.024, 13.94], [0.357, 2.899, 12.378], [4.316, 0.161, 9.096], [8.541, 9.152, 13.376], [14.17, 7.178, 2.406], [0.05, 9.097, 13.395], [12.916, 11.701, 1.335], [7.298, 13.037, 1.196], [10.497, 5.677, 5.612], [3.041, 2.891, 6.638]], "Te": [[4.593, 7.837, 3.344], [14.401, 10.953, 4.525], [9.111, 11.56, 10.161], [14.557, 6.529, 10.128], [8.502, 14.319, 6.852], [9.592, 1.274, 2.866], [4.577, 0.268, 1.057], [10.172, 11.898, 3.71], [10.279, 6.542, 1.591], [10.233, 0.585, 11.338], [4.952, 7.214, 11.87], [3.779, 4.008, 14.448], [11.757, 11.76, 12.396], [6.09, 11.372, 4.801], [7.296, 4.418, 2.364], [5.87, 1.74, 12.26], [5.402, 10.43, 0.421], [11.912, 1.56, 5.372], [3.384, 4.258, 10.456], [1.564, 1.781, 2.974], [14.441, 14.037, 7.394], [5.818, 9.095, 8.176], [7.31, 13.179, 11.504], [0.935, 12.56, 10.946], [2.172, 12.198, 0.52], [13.187, 5.314, 13.787], [9.698, 3.427, 14.288], [9.495, 3.996, 9.645], [6.115, 3.638, 8.217], [14.268, 4.618, 5.608], [13.313, 2.268, 9.23], [5.555, 1.057, 4.736], [13.466, 8.379, 6.75], [3.056, 6.814, 7.109]]}}, "structure_relaxed_by_dft": {"cubic_cell_side_angstrom": 14.899, "positions_angstrom": {"Sb": [[12.4, 13.627, 4.93], [9.621, 11.744, 0.797], [1.838, 1.874, 10.542], [14.507, 12.308, 14.016], [6.676, 9.249, 10.964], [1.072, 6.999, 5.178], [11.911, 13.19, 8.522], [3.142, 5.509, 3.546], [2.703, 13.829, 5.527], [14.187, 13.893, 2.687], [10.488, 14.518, 0.336], [4.917, 13.239, 7.373], [12.92, 9.423, 11.695], [2.483, 1.508, 14.59], [3.467, 8.347, 0.318], [3.928, 12.313, 3.305], [7.568, 2.738, 6.042], [13.048, 14.335, 10.898], [10.943, 1.035, 7.996], [2.754, 9.233, 12.49], [6.688, 1.114, 9.633], [6.219, 6.323, 0.573], [11.727, 3.306, 11.347], [7.761, 11.511, 7.73], [1.763, 4.541, 8.165], [7.774, 13.548, 3.958], [4.918, 11.52, 11.74], [0.974, 11.786, 6.672], [1.266, 9.754, 1.551], [8.555, 8.792, 4.759], [9.752, 6.915, 12.752], [0.921, 5.456, 12.501], [10.126, 10.177, 6.735], [3.675, 11.125, 9.114], [8.019, 1.099, 0.112], [1.889, 5.798, 0.955], [13.08, 4.864, 3.115], [1.669, 8.522, 9.833], [8.551, 6.863, 10.112], [10.685, 8.479, 9.05], [12.12, 6.228, 7.89], [4.688, 2.705, 2.604], [6.271, 5.083, 4.988], [12.734, 7.768, 0.384], [11.174, 7.7, 4.162], [14.885, 3.51, 1.28], [7.756, 8.82, 1.003], [3.584, 0.24, 12.221], [2.567, 9.825, 4.101], [14.527, 10.569, 9.542], [8.192, 6.596, 6.575], [7.589, 5.067, 13.211], [1.074, 1.802, 5.756], [12.977, 1.099, 0.921]], "Se": [[14.439, 0.098, 13.912], [0.265, 2.94, 12.431], [4.288, 0.292, 9.11], [8.582, 9.142, 13.424], [14.257, 7.241, 2.472], [14.799, 9.245, 13.491], [13.01, 12.017, 1.272], [7.32, 12.817, 0.814], [10.497, 5.562, 5.668], [3.211, 2.885, 6.706]], "Te": [[4.685, 7.908, 3.415], [14.339, 11.081, 4.464], [9.278, 11.821, 10.2], [14.43, 6.583, 10.276], [8.629, 14.166, 6.618], [9.495, 1.039, 2.614], [4.67, 0.242, 1.064], [10.189, 11.81, 3.592], [10.384, 6.529, 1.678], [10.592, 0.746, 11.646], [4.908, 7.301, 11.939], [3.872, 4.063, 14.615], [11.88, 12.09, 12.453], [6.08, 11.306, 5.054], [7.412, 4.457, 2.426], [5.828, 1.964, 12.209], [5.492, 10.487, 0.463], [11.855, 1.586, 5.351], [3.34, 4.29, 10.521], [1.722, 1.794, 3.018], [14.359, 14.094, 7.304], [5.789, 9.077, 8.218], [7.281, 13.295, 11.48], [1.278, 12.545, 10.765], [2.135, 12.342, 0.74], [13.232, 5.28, 14.037], [9.597, 3.4, 14.313], [9.477, 4.118, 9.766], [6.184, 3.698, 8.279], [14.429, 4.541, 5.646], [13.265, 2.363, 9.113], [5.642, 1.014, 4.818], [13.534, 8.35, 6.727], [3.087, 6.82, 7.18]]}}, "run_times": ["melt and quench on a learned NEP in LAMMPS, and an anneal on PET-MAD-S 1.6, 6 runs (98 to 102 atoms): 663 to 959 s each on 4 vCPUs (Intel Xeon).", "r²SCAN+rVV10 relaxation in VASP, 5 runs (98 to 102 atoms): 634 to 1,614 s each on 16 vCPUs (Intel Xeon).", "r²SCAN response to a field in VASP, with no result, 2 runs: 133 to 9,850 s each on 16 vCPUs (AMD EPYC).", "r²SCAN+rVV10 elastic constants in VASP, 5 runs (98 to 102 atoms): 1,039 to 1,267 s each on 16 vCPUs (AMD EPYC, Intel Xeon).", "HSE06 levels in VASP, 3 runs (98 to 102 atoms): 167 to 192 s each on 16 vCPUs (AMD EPYC, Intel Xeon).", "r²SCAN optical spectrum in VASP, 3 runs (98 to 102 atoms): 603 to 1,081 s each on 16 vCPUs (AMD EPYC).", "r²SCAN response to a field in VASP (98 atoms): 2,777 s on 16 vCPUs (AMD EPYC).", "r²SCAN+rVV10 force constants in VASP (98 atoms): 545 s on 16 vCPUs (Intel Xeon)."]}